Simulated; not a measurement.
{"formula": "UNTe", "space_group": "P4/nmm", "property": "Bader charges", "method": {"name": "r²SCAN, with Bader's analysis of the density", "program": "our DFT code", "known_error": "In our tests on over 100 crystals, our DFT code's and VASP's mean charges of an element differed by 0.01 e in the median, and by about 0.3 e at most, in perchlorates, where our DFT code's match a calculation with all the electrons."}, "notes": ["A Bader charge is not an oxidation state: in a salt it's usually smaller, and in an alloy it also counts how the atoms share the space.", "Our own script averages the atoms' charges, and gives any maximum of the density on a bond between two like atoms of a non-metal or metalloid to those atoms.", "Electrons between the atoms, as in an electride, count as an atom's unless the density has a maximum there.", "The values leave out spin–orbit coupling.", "The remaining notes are on the crystal's structure and ground state.", "A partly filled 5f shell has several states in r²SCAN, and a calculation can end in one that is up to 0.1 eV per atom above the lowest, with another gap and another ranking of the magnetic orders. In our tests, r²SCAN's volumes for metals with moments on uranium ran from 4% too small to 7% too large. In our tests against measurement, r²SCAN bound U₂N₃ too strongly, by 0.12 to 0.15 eV per atom, though it had UN's formation energy right.", "DFT can miss strong correlation in the 5f bands of uranium, so the real states at the Fermi level may be quite different.", "r²SCAN can give a metal moments that are too large, or that the real one lacks, and can choose the wrong order."], "caution": "The crystal's structure or ground state is in some doubt; see the notes after the results.", "values": {"mean_charges_e": {"U": 2.17, "N": -1.45, "Te": -0.72}, "mean_basin_volumes_Å3": {"U": 17.9, "N": 11.1, "Te": 36.7}}, "structure": {"origin_choice": 2, "cell": {"a": 3.867, "c": 8.783}, "sites": [["U", "2c", 0.25, 0.25, 0.1329], ["N", "2a", 0.75, 0.25, 0], ["Te", "2c", 0.25, 0.25, 0.6691]], "relaxed_in": "r²SCAN", "starting_structure": "a measured one from the Crystallography Open Database"}, "ground_state": {"method": "r²SCAN", "program": "our DFT code", "energy_above_hull_meV_per_atom": 0, "magnetic_order": "ferromagnetic", "kind_of_order_is_decided_in_this_method": false}, "notes_on_the_results": {"notes": ["The remaining notes are on the crystal's structure and ground state.", "Its volume ends 14% larger and its cell's c ends 17% longer than in the measured structure from which it began, which is beyond the usual error.", "The ground state's moments on uranium are the spins alone, without the orbital moments that spin–orbit coupling brings. The real moments on uranium, and their order, may be quite different, and in many such metals they vanish.", "The magnetic order is undecided, since the lowest states are too close to rank with confidence.", "A distortion to a lower symmetry strains the crystal by up to 0.5%, which is averaged out in the structure that is given.", "Spin–orbit coupling takes the ground state's density of states at the Fermi level from 0.55 to 0.68 per eV per atom."]}, "run_times": {"this_property": ["Our DFT code, r²SCAN single point with Bader charges (6 atoms, 648 k-points, spin-polarised): 88 s on 4 vCPUs (AMD EPYC)."]}}